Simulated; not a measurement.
{"formula": "HfZrTiPd4As4", "space_group": "Pm", "property": "Seebeck coefficient against doping and temperature", "of": {"carriers": "electrons"}, "method": {"name": "Boltzmann equation at a constant relaxation time, on HSE06's bands with spin–orbit coupling, as our own script fitted them to its levels and r²SCAN's", "program": "The DFT code and BoltzTraP2 26.3.1", "known_error": "In our tests on five undoped semimetals at 300 K, it had the wrong sign in two, and missed the measured coefficients by 8 to 79 μV/K, while it gave another, Fe₂VAl, a false gap of about 1 eV. In later tests with the DFT code on ScAs and WSi₂, whose bands overlap by over 1 eV, it had the right signs, and missed their small coefficients by up to 7 μV/K. Our only test on a doped crystal whose bands overlap by over 0.1 eV in r²SCAN was Cu₃SbSe₄, which is really a semiconductor, and there it missed measured coefficients by up to 370 μV/K."}, "notes": ["BoltzTraP2 interpolated the bands from 729 k-points that symmetry leaves distinct, and misses further points near the edges by about 2 meV.", "Each mass is that of one parabolic band with as many electrons and the same conductivity or Seebeck coefficient. Those are of the electrons alone, and count the undoped crystal's own among them.", "The values without an axis are for grains of all orientations side by side. In so low a symmetry the axes are the conductivity's principal ones, which are found anew at each doping and temperature.", "While one sign of carrier conducts, the coefficient depends on how the relaxation time changes with energy, and not on its length. The second set of values has scattering in proportion to the density of states, which in doped crystals missed measurements by more, nearly always falling short, and sometimes had the wrong sign. Among undoped semimetals it had the measured sign in CoSi, NbP, NbAs, TaAs and ScAs, but on r²SCAN's bands not in Fe₂VAl.", "Doping only moves the Fermi level in the static crystal's bands, which is crude at 10²¹ per cm³. Phonon drag and polarons are left out, and whether the crystal can be so doped or so heated isn't calculated."], "caution": "Some of these results are doubtful; see the notes after them.", "structure": {"cell": {"a": 6.504, "b": 3.872, "c": 7.668, "beta": 90.74}, "sites": [["Hf", "1a", 0, 0, 0], ["Zr", "1b", 0.0848, 0.5, 0.3807], ["Ti", "1b", 0.5811, 0.5, 0.5091], ["Pd", "1a", 0.3968, 0, 0.253], ["Pd", "1a", 0.9048, 0, 0.6326], ["Pd", "1b", 0.1773, 0.5, 0.7536], ["Pd", "1b", 0.6891, 0.5, 0.1215], ["As", "1a", 0.3235, 0, 0.5755], ["As", "1a", 0.7895, 0, 0.3206], ["As", "1b", 0.2882, 0.5, 0.0647], ["As", "1b", 0.7578, 0.5, 0.8056]], "relaxed_in": "r²SCAN", "starting_structure": "a calculated one from the Open Quantum Materials Database"}, "values": {"net_doping_per_cm3": [1e+18, 1e+19, 1e+20, 1e+21], "seebeck_coefficient_microvolt_per_K": {"300 K": [3, 2, -3, -27], "600 K": [6, 5, -3, -39], "900 K": [11, 10, 2, -38]}, "seebeck_coefficient_with_scattering_by_density_of_states_microvolt_per_K": {"300 K": [7, 8, 11, 8], "600 K": [9, 9, 12, 18], "900 K": [12, 13, 14, 26]}, "seebeck_coefficient_by_axis_microvolt_per_K": {"best conducting": {"300 K": [8, 7, 4, -28], "600 K": [16, 15, 9, -38], "900 K": [25, 25, 18, -33]}, "second": {"300 K": [3, 2, -10, -21], "600 K": [0, -1, -14, -32], "900 K": [1, 0, -9, -35]}, "third": {"300 K": [-14, -13, -9, -38], "600 K": [-15, -15, -17, -56], "900 K": [-17, -17, -20, -59]}}, "conductivity_over_relaxation_time_1e18_per_ohm_m_s": {"300 K": [18, 18, 18, 27], "600 K": [19, 19, 19, 27], "900 K": [22, 22, 22, 26]}, "conductivity_over_relaxation_time_by_axis_1e18_per_ohm_m_s": {"best conducting": {"300 K": [28, 28, 27, 34], "600 K": [30, 30, 29, 35], "900 K": [33, 33, 33, 36]}, "second": {"300 K": [17, 17, 17, 32], "600 K": [19, 19, 19, 30], "900 K": [21, 21, 21, 28]}, "third": {"300 K": [8.2, 8.3, 8.6, 15], "600 K": [9.2, 9.3, 9.5, 15], "900 K": [11, 11, 11, 15]}}, "undoped_seebeck_coefficient_microvolt_per_K": {"300 K": 3, "600 K": 6, "900 K": 11}, "undoped_seebeck_coefficient_with_scattering_by_density_of_states_microvolt_per_K": {"300 K": 7, "600 K": 9, "900 K": 12}, "undoped_seebeck_coefficient_by_axis_microvolt_per_K": {"best conducting": {"300 K": 8, "600 K": 16, "900 K": 25}, "second": {"300 K": 3, "600 K": 0, "900 K": 1}, "third": {"300 K": -14, "600 K": -15, "900 K": -17}}, "undoped_conductivity_over_relaxation_time_1e18_per_ohm_m_s": {"300 K": 18, "600 K": 19, "900 K": 22}, "undoped_conductivity_over_relaxation_time_by_axis_1e18_per_ohm_m_s": {"best conducting": {"300 K": 28, "600 K": 30, "900 K": 33}, "second": {"300 K": 17, "600 K": 19, "900 K": 21}, "third": {"300 K": 8.2, "600 K": 9.2, "900 K": 11}}, "undoped_carriers_of_each_sign_per_cm3": {"300 K": 1.5e+20, "600 K": 2e+20, "900 K": 2.9e+20}, "fermi_level_above_the_conduction_band_bottom_eV": {"300 K": [0.14, 0.14, 0.16, 0.34], "600 K": [0.13, 0.14, 0.16, 0.32], "900 K": [0.13, 0.13, 0.15, 0.3]}, "conductivity_mass_in_electron_masses": {"300 K": [0.51, 0.51, 0.57, 1.0], "600 K": [0.63, 0.63, 0.68, 1.1], "900 K": [0.82, 0.82, 0.86, 1.3]}, "seebeck_mass_in_electron_masses": {"300 K": [0.57, 0.57, 0.63, 0.99], "600 K": [0.68, 0.68, 0.71, 0.9], "900 K": [0.77, 0.77, 0.79, 0.87]}, "highest_power_factor_over_relaxation_time_1e10_W_per_m_K2_s": {"300 K": 2.0, "600 K": 4.1, "900 K": 3.9}, "doping_at_that_power_factor_per_cm3": {"300 K": 1e+21, "600 K": 1e+21, "900 K": 1e+21}, "seebeck_coefficient_at_that_power_factor_microvolt_per_K": {"300 K": -27, "600 K": -39, "900 K": -38}, "overlap_of_these_bands_eV": 0.31}, "ground_state": {"method": "r²SCAN", "program": "dft", "energy_above_hull_meV_per_atom": 6, "magnetic_order": "none"}, "notes_on_the_results": {"notes": ["The bands are r²SCAN's, corrected by a fit to HSE06's own levels at 54 k-points. Near the edges the fit misses a point that is left out of it by about 13 meV, on average.", "The bands have an overlap of 0.31 eV, against an overlap of 0.21 eV in r²SCAN with spin–orbit coupling. A narrow gap or an overlap can change much with the method, and these results with it. HSE06 was made self-consistent on a thin k-mesh, which can widen a narrow gap by about 0.05 eV.", "Within 0.3 eV of their bottom, the conduction bands have minima at the zone-boundary point k = (0, 0, 0.5) (one valley). Here k is in the reciprocal axes of the conventional cell. Valleys with a barrier of under 15 meV between them count as one.", "If the real crystal has a gap, even HSE06 may leave it too narrow or closed, since the structure was relaxed without one, which can move the bonds that set it.", "The undoped crystal's own electrons and holes change the coefficient by 10 μV/K or more up to 10²⁰ per cm³ at 300 K, up to 10²¹ at 600 K and up to 10²¹ at 900 K, and the second set's often at heavier doping and lower temperature too. Those values, of which some even have their sign reversed, hang on the overlap, and on giving electrons and holes the same relaxation time.", "The undoped values hang on the overlap, and the coefficient above all on the assumption that electrons and holes have the same relaxation time.", "The highest power factor is sought among the dopings of 10¹⁷ to 10²¹ per cm³ that give the coefficient the carriers' own sign, and leave the Fermi level within 0.5 eV of the overlap. At 300, 600 and 900 K it is still rising at one of those limits. At 300, 600 and 900 K its coefficient is under 100 μV/K in size, so the carriers' own conduction of heat would leave a poor thermoelectric."]}, "run_times": {"this_property": ["r²SCAN+SOC single point with band energies, 15 runs (11 atoms, 280 k-points): from 56 s (bands at 62 k-points) to 3.7 min (bands at 65 k-points) on 16 vCPUs, summing to 33 min.", "Gaussian-process model of a hybrid's correction to the bands, 4 runs: 3 to 8 s each on 4 vCPUs, summing to 20 s.", "HSE06+SOC single point with band energies, 6 runs (11 atoms, 30 k-points, light settings): from 1.8 min to 4.0 min (both of those: bands at 6 k-points) on 32 vCPUs (Intel Xeon), summing to 18 min.", "BoltzTraP2, band interpolation and Boltzmann transport (11 atoms, 18 bands, 729 irreducible k-points): 35 s on 4 vCPUs (Intel Xeon).", "BoltzTraP2, band interpolation and search for valleys (11 atoms, 18 bands, 729 irreducible k-points): 27 s on 4 vCPUs (Intel Xeon).", "Together these used 19 vCPU-hours."]}}